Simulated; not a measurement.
{"formula": "FePS3", "space_group": "C2/m", "property": "a calculation that gave no result", "of": "the optical frequencies, with the atoms that move in each", "method": {"name": "lattice dynamics at Γ, starting from the crystal as relaxed in r²SCAN+D4", "program": "our DFT code", "in_general": "The harmonic frequencies at the zone centre of the primitive cell are calculated in the ground state's own method and magnetic order, for a metal or an insulator. They leave out the longitudinal shift, anharmonicity and the rest of the zone, so they can't show that a crystal is stable. Against 15 or more crystals' measurements, r²SCAN's and HSE06's highest frequency was typically 2 or 3% off, more if soft. Our DFT code gives the force constants, or VASP the forces on displaced atoms, from which our own scripts take them. The scripts impose the crystal's symmetry and the acoustic sum rule, and find the modes."}, "notes": ["Its times may leave out other runs that it had begun."], "structure": {"cell": {"a": 5.926, "b": 10.217, "c": 6.728, "beta": 107.25}, "sites": [["Fe", "4g", 0, 0.1635, 0], ["P", "4i", 0.4401, 0, 0.8301], ["S", "4i", 0.2496, 0, 0.2453], ["S", "8j", 0.2502, 0.3326, 0.2435]], "relaxed_in": "r²SCAN+D4", "starting_structure": "a measured one from the Crystallography Open Database"}, "notes_on_the_results": {"notes": ["The electrons, or their response, did not reach self-consistency."]}, "run_times": {"this_calculation": ["Our DFT code, r²SCAN+D4 finite-difference Γ-point phonons with their ground state, with its SCF unconverged, 2 runs (40 atoms, 60 k-points, spin-polarised): 15 to 45 min each on 16 vCPUs (AMD EPYC)."]}}